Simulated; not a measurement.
{"material": "amorphous SiO₂/largely crystalline HfO₂ with an oxide layer of 75% Mg and 25% Ca", "family": "dipole layers between amorphous silica and largely crystalline hafnia", "design": {"dopant": "Mg", "codopant": "Ca", "share": 25}, "added_cations_1e14_per_cm2": {"Ca": 1.81, "Mg": 5.44}, "method": "Learned potentials made this structure. NEP89 quenched the two films, and PET-MAD relaxed them, and then, with every mass set to 25 u, melted the middle of the stack at 5000 K, held it at 3200 K for 4.5 ps, cooled it to 1400 K in 9 ps and then to 100 K, and relaxed it. r²SCAN at 500 eV (PAW, Γ point, dipole correction) then relaxed it for up to 12 steps, towards 0.12 eV/Å. Atoms tagged 0 stayed where the potentials put them, and those tagged 2 moved as one body. The undoped stacks' and crystalline oxides' values were calculated beforehand in the DFT code, with the same PAW files. A threshold shift is the vacuum step of a blank, which is the same stack with a layer of HfO₂, less this stack's.", "check_against_measurements": "This method missed its check: for six elements, differences between mean shifts were 0.32 V off, where 0.25 was allowed and predicting no change gives 0.44. That supports a large change's direction, and not its size. The other quantities are unchecked. No measured shift was compared for Ca.", "limits": "There is no silicon channel, gate metal or fixed charge, and the layer was put at the interface by hand. The potentials have no explicit long-range electrostatics. PET-MAD's energies favour large dipoles more than r²SCAN's do, so it probably exaggerates differences between layers. The slab's free faces can set its gap. The melt's height is fixed by an assumed volume for each oxide, which the added thickness mostly repeats.", "note": "This is one small glass. Its step scatters from glass to glass by 0.6 to 1.2 V, depending on the layer, so only the mean of many is a prediction. A state's shares are as the DFT code divides it among the atoms, and another division would give other shares.", "zero_of_the_shifts": "The blank only adds HfO₂ to HfO₂, which should shift nothing, yet its vacuum step lies 0.26 ± 0.05 V from that of the stack with no layer, for an unknown cause. So the zero of these shifts is unsure by about that much, and those from the blank were mostly more negative than the measured ones.", "threshold_shift_of_all_cells_V": {"mean": -0.391, "standard_error": 0.074, "cells": 128, "mean_from_the_stack_with_no_layer": -0.126}, "r2SCAN": {"vacuum_step_hafnia_less_silica_eV": -1.996, "slab_gap_eV": 3.42, "highest_filled_state_shares": {"Si": 0.03, "O": 0.95, "Hf": 0.0, "Mg": 0.01, "Ca": 0.0}, "lowest_empty_state_shares": {"Si": 0.0, "O": 0.38, "Hf": 0.62, "Mg": 0.0, "Ca": 0.0}, "threshold_shift_V": -0.025, "largest_force_left_eV_per_angstrom": 0.271, "dopants": {"Ca": {"effective_coordination_number": 4.5, "oxygen_bond_angstrom": 2.327, "share_of_its_oxygens_on_Si": 0.8, "share_of_its_oxygens_on_Hf": 0.4}, "Mg": {"effective_coordination_number": 3.9, "oxygen_bond_angstrom": 2.018, "share_of_its_oxygens_on_Si": 0.83, "share_of_its_oxygens_on_Hf": 0.39}}, "Si_O_Si_bridges": 35, "oxygens_on_one_Si": 26, "O_O_bonds": 0}, "structure_from_the_learned_potentials": {"cell_angstrom": [10.5, 10.5, 28.0], "elements": "Si O Si O Si O Si Si O O O Si O Si O O O Si O O O O Si O Si O O O O Si O O O O O O Si Si Si Si Si O O O O O Si O O O O O O O O O Si O O O Si Si O O O Si O Si O O Si Si O O Hf Hf O O Hf O Hf O O O O Hf Hf O Hf O Hf O O Hf O O O O O Hf O Hf O O O O Hf O O O O Hf O O Hf O O Hf Hf O O Hf O Hf Hf O Hf O O O Hf O O O Hf O O O O O O Hf Hf O Mg O O Mg Mg Mg Ca O O O O Ca O Mg O Mg", "tags": "0101000011111101111111011001100100101110100001111000001000010100110100101212211221211221122211122111212111112212111122111222121212212212221212221111111111111111", "positions_angstrom": [[3.743, 9.258, 7.125], [3.615, 3.887, 10.683], [0.996, 9.025, 6.283], [5.912, 2.79, 10.864], [5.669, 6.847, 7.291], [3.729, 0.395, 7.338], [1.188, 6.043, 5.964], [9.689, 3.949, 5.732], [6.645, 10.14, 11.339], [3.974, 1.317, 15.079], [7.561, 6.241, 10.886], [8.733, 1.342, 9.178], [1.387, 5.722, 15.081], [10.396, 3.197, 10.582], [6.398, 7.084, 8.716], [6.478, 10.476, 14.168], [4.234, 2.277, 12.827], [5.772, 6.436, 16.1], [0.297, 4.616, 9.81], [8.99, 0.32, 10.394], [6.808, 5.411, 15.427], [8.98, 2.794, 9.906], [3.985, 4.706, 6.085], [1.104, 2.179, 10.241], [4.091, 1.563, 16.628], [5.349, 4.508, 5.159], [6.988, 3.467, 6.993], [1.658, 10.098, 10.062], [3.881, 0.077, 17.329], [10.188, 5.199, 8.398], [9.614, 4.097, 7.36], [2.632, 7.133, 13.187], [8.946, 6.193, 8.682], [3.477, 3.138, 6.324], [10.277, 3.457, 12.156], [4.702, 2.614, 8.405], [3.858, 3.778, 12.349], [8.072, 9.559, 10.967], [4.53, 2.632, 10.017], [4.295, 1.884, 7.021], [7.674, 4.448, 14.48], [2.595, 9.152, 5.976], [4.532, 5.652, 7.336], [8.241, 4.316, 5.027], [0.747, 9.041, 7.894], [3.628, 1.304, 10.396], [1.25, 6.98, 14.009], [8.188, 8.54, 9.692], [8.889, 8.807, 12.163], [8.18, 1.117, 5.989], [0.695, 7.567, 5.617], [9.844, 1.242, 7.998], [0.072, 10.287, 5.795], [0.232, 5.026, 5.146], [1.764, 0.788, 12.35], [2.716, 5.594, 5.56], [6.854, 4.629, 5.842], [5.634, 1.477, 6.208], [7.288, 1.22, 8.4], [4.855, 5.02, 12.681], [9.772, 1.103, 6.347], [6.758, 9.146, 15.12], [5.046, 8.304, 6.788], [3.22, 8.6, 8.518], [4.277, 5.875, 15.806], [7.799, 7.002, 9.494], [6.85, 6.189, 6.351], [1.709, 8.742, 9.174], [0.929, 5.877, 7.575], [10.278, 2.436, 5.548], [2.061, 0.964, 10.748], [7.044, 1.832, 6.904], [1.882, 1.184, 18.973], [3.06, 3.068, 20.96], [2.401, 1.78, 13.985], [1.811, 6.56, 22.547], [5.914, 4.814, 22.97], [7.218, 8.69, 18.83], [2.665, 9.873, 18.891], [0.665, 4.81, 22.973], [1.812, 3.062, 22.546], [9.639, 1.334, 19.421], [8.31, 3.061, 20.961], [4.644, 1.294, 19.389], [5.682, 7.835, 15.096], [9.723, 8.31, 21.442], [7.062, 3.062, 22.547], [1.595, 8.297, 18.394], [2.255, 3.12, 18.866], [0.667, 8.31, 22.967], [4.474, 8.314, 21.442], [5.589, 10.064, 21.157], [1.835, 5.159, 18.212], [0.255, 4.328, 13.9], [3.144, 2.835, 17.072], [0.667, 1.312, 22.97], [8.308, 6.565, 20.96], [4.333, 4.186, 19.181], [7.14, 0.939, 18.908], [5.723, 10.086, 18.457], [3.108, 4.816, 22.919], [0.598, 6.627, 18.745], [0.337, 6.558, 21.157], [8.504, 2.23, 16.955], [4.383, 8.788, 19.267], [9.713, 5.038, 19.356], [7.277, 1.439, 15.495], [9.596, 8.193, 19.419], [0.339, 3.062, 21.156], [3.058, 10.061, 20.959], [6.923, 2.995, 14.338], [9.724, 4.81, 21.444], [9.518, 6.795, 17.414], [6.312, 6.703, 17.57], [9.084, 3.134, 18.661], [9.108, 1.078, 14.765], [8.359, 1.316, 22.918], [1.81, 10.06, 22.544], [8.758, 10.1, 18.837], [1.277, 0.479, 15.069], [2.377, 3.926, 13.042], [9.724, 1.313, 21.443], [5.916, 1.312, 22.972], [7.06, 6.563, 22.546], [5.814, 2.977, 18.859], [3.109, 8.312, 22.917], [7.949, 6.702, 18.733], [3.108, 1.314, 22.912], [5.619, 2.121, 16.948], [8.356, 4.813, 22.915], [4.474, 4.814, 21.443], [7.318, 4.294, 18.643], [8.359, 8.313, 22.919], [8.308, 10.064, 20.961], [10.454, 1.458, 16.223], [5.588, 3.063, 21.158], [3.059, 6.563, 20.96], [5.917, 8.315, 22.969], [0.399, 2.961, 17.774], [0.335, 10.061, 21.157], [1.092, 2.939, 15.066], [4.476, 1.312, 21.441], [7.062, 10.063, 22.548], [5.588, 6.564, 21.155], [9.77, 8.364, 16.13], [9.844, 10.145, 17.144], [6.599, 10.019, 16.552], [8.736, 6.846, 12.416], [5.83, 1.073, 12.291], [6.618, 4.644, 11.597], [1.938, 5.884, 11.161], [0.553, 8.248, 14.66], [7.848, 5.142, 13.052], [1.321, 7.504, 10.058], [0.182, 6.232, 12.926], [10.315, 10.047, 13.413], [8.211, 8.523, 15.017], [4.288, 6.497, 13.884], [9.174, 4.27, 15.064], [2.651, 4.948, 16.408]]}, "structure_after_r2SCAN": {"cell_angstrom": [10.5, 10.5, 28.0], "elements": "Si O Si O Si O Si Si O O O Si O Si O O O Si O O O O Si O Si O O O O Si O O O O O O Si Si Si Si Si O O O O O Si O O O O O O O O O Si O O O Si Si O O O Si O Si O O Si Si O O Hf Hf O O Hf O Hf O O O O Hf Hf O Hf O Hf O O Hf O O O O O Hf O Hf O O O O Hf O O O O Hf O O Hf O O Hf Hf O O Hf O Hf Hf O Hf O O O Hf O O O Hf O O O O O O Hf Hf O Mg O O Mg Mg Mg Ca O O O O Ca O Mg O Mg", "tags": "0101000011111101111111011001100100101110100001111000001000010100110100101212211221211221122211122111212111112212111122111222121212212212221212221111111111111111", "positions_angstrom": [[3.743, 9.258, 7.125], [3.593, 3.819, 10.692], [0.996, 9.025, 6.283], [5.943, 2.844, 10.783], [5.669, 6.847, 7.291], [3.729, 0.395, 7.338], [1.188, 6.043, 5.964], [9.689, 3.949, 5.732], [6.878, 10.338, 11.508], [4.295, 0.612, 14.765], [7.584, 6.277, 10.944], [8.74, 1.292, 9.177], [1.362, 5.447, 15.117], [10.444, 3.103, 10.512], [6.398, 7.084, 8.716], [6.771, 9.61, 14.259], [4.394, 2.297, 12.86], [5.845, 5.588, 16.008], [0.299, 4.56, 9.789], [9.134, 0.25, 10.342], [6.676, 4.405, 15.308], [8.985, 2.739, 9.911], [3.985, 4.706, 6.085], [1.168, 2.118, 10.106], [4.404, 0.699, 16.343], [5.349, 4.508, 5.159], [6.988, 3.467, 6.993], [1.682, 10.024, 10.128], [4.229, -0.78, 17.076], [10.188, 5.199, 8.398], [9.614, 4.097, 7.36], [2.661, 6.84, 13.167], [8.946, 6.193, 8.682], [3.477, 3.138, 6.324], [10.406, 3.244, 12.102], [4.702, 2.614, 8.405], [3.903, 3.753, 12.349], [8.185, 9.558, 11.027], [4.538, 2.615, 9.999], [4.295, 1.884, 7.021], [7.719, 3.774, 14.252], [2.595, 9.152, 5.976], [4.532, 5.652, 7.336], [8.241, 4.316, 5.027], [0.747, 9.041, 7.894], [3.693, 1.258, 10.36], [1.291, 6.652, 13.985], [8.103, 8.571, 9.721], [9.022, 8.7, 12.139], [8.18, 1.117, 5.989], [0.695, 7.567, 5.617], [9.844, 1.242, 7.998], [0.072, 10.287, 5.795], [0.232, 5.026, 5.146], [1.902, 0.822, 12.3], [2.716, 5.594, 5.56], [6.854, 4.629, 5.842], [5.634, 1.477, 6.208], [7.288, 1.22, 8.4], [4.9, 4.997, 12.594], [9.772, 1.103, 6.347], [7.04, 8.267, 15.113], [5.046, 8.304, 6.788], [3.22, 8.6, 8.518], [4.286, 5.255, 15.73], [7.801, 7.014, 9.527], [6.85, 6.189, 6.351], [1.712, 8.705, 9.17], [0.929, 5.877, 7.575], [10.278, 2.436, 5.548], [2.128, 0.939, 10.684], [7.044, 1.832, 6.904], [2.162, 0.386, 18.74], [3.336, 2.282, 20.776], [2.697, 1.544, 13.967], [2.087, 5.774, 22.362], [6.19, 4.028, 22.786], [7.47, 7.835, 18.808], [2.956, 9.09, 18.678], [0.94, 4.025, 22.788], [2.087, 2.276, 22.362], [9.898, 0.528, 19.237], [8.585, 2.276, 20.776], [4.877, 0.48, 19.198], [5.843, 7.074, 15.102], [9.999, 7.524, 21.258], [7.337, 2.276, 22.362], [1.893, 7.508, 18.195], [2.591, 2.329, 18.642], [0.942, 7.525, 22.782], [4.749, 7.528, 21.258], [5.864, 9.278, 20.972], [2.06, 4.374, 18.058], [0.339, 3.976, 13.881], [3.423, 1.931, 16.839], [0.942, 0.527, 22.785], [8.584, 5.779, 20.775], [4.593, 3.317, 18.933], [7.382, 0.164, 18.792], [6.018, 9.25, 18.338], [3.383, 4.03, 22.734], [0.819, 5.883, 18.536], [0.613, 5.773, 20.972], [8.736, 1.486, 16.804], [4.646, 7.987, 19.104], [9.943, 4.297, 19.164], [7.596, 0.684, 15.237], [9.924, 7.458, 19.238], [0.615, 2.277, 20.972], [3.333, 9.276, 20.774], [7.189, 2.212, 13.942], [10.0, 4.024, 21.259], [9.684, 6.087, 17.237], [6.52, 5.859, 17.42], [9.337, 2.354, 18.519], [9.446, 0.42, 14.586], [8.634, 0.53, 22.734], [2.086, 9.275, 22.359], [9.009, 9.312, 18.644], [1.646, 0.097, 14.922], [2.464, 3.836, 13.092], [10.0, 0.527, 21.258], [6.191, 0.526, 22.787], [7.335, 5.777, 22.361], [6.088, 2.119, 18.626], [3.384, 7.526, 22.732], [8.164, 5.869, 18.579], [3.384, 0.528, 22.727], [5.935, 1.226, 16.714], [8.631, 4.028, 22.73], [4.749, 4.028, 21.259], [7.55, 3.497, 18.513], [8.635, 7.527, 22.734], [8.584, 9.278, 20.776], [10.747, 0.788, 16.116], [5.863, 2.277, 20.973], [3.334, 5.777, 20.775], [6.192, 7.529, 22.785], [0.655, 2.212, 17.665], [0.611, 9.276, 20.972], [1.314, 2.62, 15.057], [4.752, 0.526, 21.256], [7.338, 9.277, 22.363], [5.863, 5.779, 20.971], [9.889, 7.692, 15.957], [10.113, 9.452, 16.958], [7.183, 9.061, 16.574], [8.706, 6.736, 12.673], [6.115, 1.407, 12.242], [6.614, 4.678, 11.48], [1.918, 5.778, 11.116], [0.659, 7.986, 14.549], [7.836, 4.72, 12.978], [1.333, 7.456, 10.047], [0.206, 5.915, 12.942], [10.77, 9.716, 13.1], [8.359, 7.435, 14.717], [4.308, 6.29, 13.944], [9.196, 3.661, 14.908], [2.632, 4.321, 16.172]]}, "run_times": ["melt and quench of 2 cells with the learned potential PET-MAD, 64 runs (160 atoms): 2,763 to 6,867 s each on 4 vCPUs (AMD EPYC).", "r²SCAN relaxation, 128 runs (160 atoms): 96 to 1,149 s each on 16 vCPUs (AMD EPYC, Intel Xeon).", "HSE06 single point, 4 runs (160 atoms): 396 to 776 s each on 16 vCPUs (AMD EPYC, Intel Xeon)."]}